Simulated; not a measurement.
{"formula": "CsTeSe3", "space_group": "P2_1/c", "property": "point defect", "of": {"defect": "N on Se's site", "site": ["Se", "4e", 0.1151, 0.5975, 0.4678]}, "method": {"name": "HSE06 supercell at one k-point, with the atoms held where r²SCAN+rVV10 left them after a search in PBEsol, and corrected for its size", "program": "VASP 6.6.1, with our DFT code for the band gap and the permittivities, and pydefect 0.10.1 for the correction", "known_error": "Only two deep acceptors' levels were checked, which were 0.06 and 0.13 eV deeper than measured; it binds localised holes less deeply than our study in r²SCAN, by up to 2 eV in the widest gaps."}, "notes": ["Only the nearest neighbours are listed, so longer bonds may be left out.", "The remaining notes are on the crystal's structure and ground state.", "Without spin–orbit coupling, a narrow gap in r²SCAN+rVV10 of a compound of Sb, Te, Hg or Tl can be too wide as well as too narrow."], "values": {"host_band_gap_eV": 1.3, "stable_charges": [0, -1], "further_charges_may_be_stable": true, "transition_levels": [{"charges": "0/-1", "above_valence_band_eV": 0.3, "below_conduction_band_eV": 1.0}]}, "structure": {"cell": {"a": 7.44, "b": 6.756, "c": 13.426, "beta": 95.66}, "sites": [["Cs", "4e", 0.1384, 0.1104, 0.3568], ["Te", "4e", 0.3762, 0.5663, 0.6246], ["Se", "4e", 0.1151, 0.5975, 0.4678], ["Se", "4e", 0.3469, 0.0059, 0.7095], ["Se", "4e", 0.4528, 0.1982, 0.5798]], "relaxed_in": "r²SCAN+rVV10", "starting_structure": "a calculated one from the Materials Project"}, "ground_state": {"method": "r²SCAN+rVV10", "program": "our DFT code", "energy_above_hull_meV_per_atom": 0, "magnetic_order": "none"}, "notes_on_the_results": {"notes": ["Charges from +1 to −1 were calculated, in a supercell of 60 atoms whose images lie 10.1 Å apart. There, at one mean-value k-point, away from Γ, VASP relaxed twelve defect structures with PBEsol, and then, with r²SCAN+rVV10, the best at each charge that the defect held. A relaxation stops, often at its first step in the second functional, once it is predicted to gain under 4 meV more in the first or 8 meV in the second, and that gain is counted. One that runs out of steps may have up to 50 meV left. The size correction (after Kumagai and Oba) uses a static permittivity of 8 to 23 by axis. Of three sites it is on the one that is lowest at a charge of −1, by 0.15 and 0.27 eV in PBEsol. Its other charges were started only there, and on another site its levels may differ.", "VASP then ran HSE06 on four of the defect's structures and on the perfect cell, with the atoms held. Those are the states that were stable in r²SCAN or might become so, and the hybrid hasn't tested any other charge. The valence-band top is the perfect cell's highest level, moved by r²SCAN's step from its k-point to the true top, and the gap of 1.3 eV is HSE06's by our DFT code. These values leave out spin–orbit coupling, which narrows the ground state's gap by 0.02 eV.", "As the Fermi level rises through the gap, the defect's charge goes from 0 to −1. (0/−1) lies 0.30 eV above the valence-band top and 1.00 eV below the conduction-band bottom. No positive state was found to be stable in the gap (but no starting structure put a second hole into the first one's distortion).", "Counting from the valence-band top, the study from r²SCAN+rVV10's energies, in the same gap, has (0/−1) at 0.22 eV. That study's energy at a charge of 0 isn't plain r²SCAN's, whose self-interaction tends to spread a carrier. The trapped hole's energy is taken from its orbital, as calculated in the same structure without that carrier.", "At a charge of −1, it has 1 Se at 1.89 Å and 1 Te at 2.01 Å, where Se had 1 Se at 2.39 Å and 1 Te at 2.73 Å, and lies 0.4 Å off the site, and one Te atom has moved 0.7 Å towards the defect's site. At a charge of 0, with one unpaired electron and 66% of the atoms' spin on one N, it has 1 Se at 1.83 Å and 1 Te at 2.06 Å, where Se had 1 Se at 2.39 Å and 1 Te at 2.73 Å, and lies 0.6 Å off the site."]}, "run_times": {"this_property": ["Our DFT code, r²SCAN single point (20 atoms, 18 k-points): 13 s on 4 vCPUs (Intel Xeon 6975P-C).", "Our DFT code, r²SCAN single point (20 atoms, 60 k-points): 12 s on 16 vCPUs (AMD EPYC).", "Our DFT code, r²SCAN single point with band energies, 4 runs (20 atoms): from 16 s (18 k-points, bands at 10 k-points) to 97 s (18 k-points, bands at 26 k-points) on 4 vCPUs, summing to 4.0 min.", "Our DFT code, HSE06 single point with band energies (20 atoms, 24 k-points, bands at 3 k-points): 6.1 min on 32 vCPUs (Intel Xeon).", "Our DFT code, r²SCAN DFPT Γ-point phonons, permittivity and Born charges with their ground state (20 atoms, 36 k-points, further k-points of its own for the field's response): 4.0 min on 16 vCPUs (AMD EPYC).", "pydefect, finite-size charge corrections, 39 runs: 2 to 6 s each on 4 vCPUs, summing to 2.3 min.", "Its runs, timed or not, include those on the perfect crystal, and the semilocal search for the defect's structures."]}}